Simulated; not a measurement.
{"formula": "Ta2CuSi", "space_group": "Amm2", "property": "optical response and colour of a metal", "method": {"name": "r²SCAN", "program": "dft", "known_error": "In our tests on 21 metals, its reflectance near 633 nm missed the measured one by 4 percentage points in the median, but by 19 to 28 in copper, TiN and AuAl₂, and in an earlier test by 38 in VN."}, "notes": ["The spectrum is that of independent particles, without local fields or spin–orbit coupling. The free electrons' damping isn't calculated, but taken as 0.1 eV. The transitions between bands are smeared by 0.1 eV, and their lifetimes, which would smooth peaks and dips, are left out.", "A reflectance is a flat surface's at normal incidence, and the colour is that of its mirror reflection in daylight. They and ε are means over polarisations. The film is free-standing and has that mean ε, and the sunlight is AM1.5G. The sphere is far smaller than the wavelength, and a value for a range is a mean over photon energy.", "r²SCAN puts the filled d bands of Cu too high, so any transitions from them begin too low, in a true metal by some tenths of an eV.", "The lowest plasmon is taken as the first energy at which ε₁ rises through zero with an ε₂ under 2, or under 5 if that zero is sharp. The strongest peak of energy loss can lie far higher. Over 8 eV ε₁ often grazes zero, so the plasmon can be many eV wide, and another zero could have counted. Its energy hasn't been tested against measurement."], "structure": {"cell": {"a": 3.609, "b": 3.435, "c": 9.662}, "sites": [["Ta", "2a", 0, 0, 0], ["Ta", "2b", 0.5, 0, 0.3153], ["Cu", "2a", 0, 0, 0.7296], ["Si", "2b", 0.5, 0, 0.5888]], "relaxed_in": "r²SCAN", "starting_structure": "a calculated one from the Alexandria database"}, "values": {"unscreened_plasma_energy_of_free_electrons_eV": 4.33, "least_unscreened_plasma_energy_over_polarisations_eV": 4.06, "polarisation_of_plasmon_and_onset": "along b", "lowest_plasmon_eV": 19.65, "interband_onset_eV": null, "reflectance_percent": {"450 nm": 45, "550 nm": 50, "633 nm": 54, "650 nm": 54}, "permittivity_at_633_nm": {"ε1": 2.1, "ε2": 22}, "interband_ε2": {"0.5 eV": 16, "0.75 eV": 25, "1 eV": 25, "1.25 eV": 26, "1.5 eV": 27, "2 eV": 21, "3 eV": 14, "5 eV": 12}, "colour_CIELAB": {"L*": 76, "a*": 2, "b*": 5, "C*": 5}, "sunlight_absorbed_by_an_opaque_piece_percent": 47, "daylight_through_a_10_nm_film_percent": 25, "width_of_hyperbolic_range_eV": 0.0, "absorption_of_a_small_sphere_in_water_um2_per_um3": {"400 to 700 nm": 13, "700 to 1350 nm": 4.6}, "mean_interband_ε2_from_800_to_2500_nm": 25}, "ground_state": {"method": "r²SCAN", "program": "dft", "energy_above_hull_meV_per_atom": 91, "magnetic_order": "none"}, "notes_on_the_results": {"notes": ["The free electrons' plasma energy is 4.33 eV (4.3 along a, 4.6 along b and 4.1 along c). The plasmon is given for light polarised along b, where the crystal conducts best. That polarisation's ε₁ first rises through zero at 0.85 eV, but with an ε₂ of 23 that is too damped to count as a plasmon. The lowest zero that is sharp, or has little loss, is the plasmon at 19.65 eV.", "Up to 8 eV, the mean ε₂ of the transitions between bands has a local peak of 27 at 1.4 eV. For light polarised along b, the ε₂ of the transitions between bands is already over 1 at 0.3 eV, the lowest energy that is looked at, so no onset is given. A clear window, in which it stays under 1 just above the plasmon, is looked for only where the plasmon lies under 5 eV.", "At 633 nm, depending on the polarisation, it reflects 54% along a, 55% along b and 52% along c, a contrast of 2 points by the unrounded values.", "The absorption of a small sphere of it in water has no strong, clear peak between 0.5 and 5 eV, but rises to 40 μm² per μm³ by 5 eV. The sphere's plasmon needs ε₁ near −3.5 and a small ε₂.", "From 4.93 eV to 6.55 eV, ε₁ is negative for one polarisation and positive for another, and that is the widest of several such stretches. But to count as hyperbolic it has to be larger in size than ε₂ in both, and no such range is 0.05 eV wide. Within that stretch it comes nearest at 6.05 eV, where ε is −1.8 + 9.1i along a, 1.6 + 8.8i along b and 1.9 + 9.6i along c."]}, "run_times": {"this_property": ["r²SCAN single point with independent-particle optics (4 atoms, 972 k-points, 54 bands, k·p interpolation between the k-points): 33 s on 4 vCPUs (AMD EPYC)."]}}